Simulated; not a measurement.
{"formula": "SrTiO3", "space_group": "Pm-3m", "property": "surface energy and band edges", "of": {"face": "(1 0 0)", "terminations": ["SrO, with TiO2 at 1.95 Å beneath it as cut", "TiO2, with SrO at 1.95 Å beneath it as cut"]}, "method": {"name": "r²SCAN on a slab, with HSE06 for the band edges that are marked so", "program": "dft", "known_error": "In our tests on ten faces, ionisation energies were on average 0.4 eV off in HSE06 and 0.8 in r²SCAN, and up to 1.1 and 1.7 too low (MgO), and seven faces' affinities 0.3 and 0.4 eV off on average, and up to 0.9 and 1.2; the surface energy is untested."}, "notes": ["The band edges are the crystal's own, and leave out the face's states in the gap, which either side may hold.", "The cut breaks 26.2 Sr–O (2.76 Å) and 6.6 Ti–O (1.95 Å) bonds per nm², for the two new faces together.", "The slab's two sides differ, so its energy and stress are their means, and any pair of numbers is in the order of the terminations.", "The slab is bare and stoichiometric. A learned potential (PET-OMat) chose its cut and starting positions, from which r²SCAN relaxed it, with its middle held. A reconstruction may have been missed.", "The remaining notes are on the crystal's structure and ground state.", "The gap in r²SCAN is typically 20 to 30% too narrow, by our tests."], "structure": {"cell": {"a": 3.907}, "sites": [["Sr", "1a", 0, 0, 0], ["Ti", "1b", 0.5, 0.5, 0.5], ["O", "3c", 0, 0.5, 0.5]], "relaxed_in": "r²SCAN", "starting_structure": "a measured one from the Crystallography Open Database", "slab": {"atoms": 30, "thickness_A": 23.4, "surface_cell": {"a": 3.91, "b": 3.91, "gamma": 90.0}}}, "values": {"mean_surface_energy_J_per_m2": 1.25, "ionisation_energy_eV": [3.67, 6.52], "electron_affinity_eV": [1.41, 4.26], "ionisation_energy_hse06_eV": [4.34, 7.14], "electron_affinity_hse06_eV": [1.01, 3.8], "filled_surface_states_above_valence_top_eV": 0.98, "empty_surface_states_below_conduction_bottom_eV": 0.26, "mean_tensile_surface_stress_averaged_over_directions_N_per_m": 2.0, "outer_atoms_move_out_from_slab_middle_A": [{"Sr": -0.2, "O": 0.01}, {"Ti": -0.11, "O": -0.02}]}, "measured": ["Measured on SrTiO3 (Pm-3m): electron affinity 3.9 eV.", "Measured on SrTiO3 (perovskite, Pm-3m): electron affinity 4.1 eV (single crystal).", "Measured on SrTiO3 (perovskite, Pm-3m): electron affinity 4.1 eV.", "Measured on SrTiO3 (cubic perovskite, Pm-3m): ionisation energy 7.5 eV ((001) face, photoelectron spectroscopy)."], "ground_state": {"method": "r²SCAN", "program": "dft", "energy_above_hull_meV_per_atom": 0, "magnetic_order": "none"}, "notes_on_the_results": {"notes": ["Another cut of this face gives 1.38 J/m²."]}, "run_times": {"this_property": ["The learned potential PET-OMat, first guess at the structure, which DFT may not use (5 atoms): 10 s on 4 vCPUs (AMD EPYC).", "The learned potential PET-OMat, screening and relaxations of candidate slabs, 3 runs (at most 128 atoms): from 1.7 min (1 face) to 3.1 min (7 faces) on 16 vCPUs, summing to 6.6 min.", "r²SCAN single point, 12 runs: from 2 s (5 atoms, 216 k-points) to 3.7 min (40 atoms, 18 k-points, cell with vacuum) on 4 vCPUs, summing to 10 min.", "r²SCAN single point, 5 runs (cell with vacuum): from 16 s (60 atoms, 4 k-points) to 4.2 min (90 atoms, 9 k-points) on 16 vCPUs, summing to 6.2 min.", "r²SCAN relaxation in a fixed cell (20 atoms, 25 k-points, cell with vacuum, 5 steps): 31 s on 4 vCPUs (AMD EPYC).", "r²SCAN relaxation in a fixed cell, 7 runs (cell with vacuum): from 24 s (30 atoms, 25 k-points, 5 steps) to 23 min (90 atoms, 6 k-points, 10 steps) on 16 vCPUs, summing to 43 min.", "r²SCAN single point with band energies, 4 runs (cell with vacuum): from 44 s (30 atoms, 36 k-points, bands at 23 k-points) to 9.0 min (90 atoms, 9 k-points, bands at 16 k-points) on 16 vCPUs, summing to 16 min.", "r²SCAN single point with band energies, 2 runs (5 atoms, bands at 1 k-point): 4 s (128 k-points) and 4 s (108 k-points) on 4 vCPUs (Intel Xeon).", "HSE06 single point, 5 runs: from 3 s (5 atoms, 128 k-points) to 70 min (60 atoms, 4 k-points, cell with vacuum) on 16 vCPUs, summing to 83 min.", "Together these used 42 vCPU-hours.", "These runs were for 4 cuts of its faces together."]}}